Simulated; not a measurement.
{"formula": "IrTe2", "space_group": "C2/m", "property": "electron–phonon coupling and superconductivity", "method": {"name": "Harmonic phonons and their coupling to the electrons by linear response in r²SCAN, without spin–orbit coupling, and then the isotropic Eliashberg equations, with an assumed μ* of 0.13, the conventional value (arXiv:cond-mat/9604124), which we take at the phonons' root mean square energy", "program": "dft", "known_error": "In our tests on 39 superconductors it gave 0.3 to 5.5 times the measured transition temperature, and typically 1.3 times, on 20 its λ was typically 1.5 times the value inferred from experiment, and a few metals that hardly superconduct, or don't, got transitions of up to 12 K."}, "notes": ["The mesh of phonons stands for a supercell 12 Å wide. The electrons' smearing of 0.4 eV, with which the phonons were calculated, can hide a weak charge-density wave. For the sums over the Fermi surface, the phonons and their coupling were interpolated onto a much denser mesh.", "Spin–orbit coupling is left out, which may matter with Ir.", "A transition temperature of zero means that none was found down to 0.1 K."], "caution": "Some of these results are doubtful; see the notes after them.", "structure": {"cell": {"a": 20.057, "b": 4.028, "c": 5.405, "beta": 90.35}, "sites": [["Ir", "2a", 0, 0, 0], ["Ir", "4i", 0.3406, 0, 0.5025], ["Te", "4i", 0.1209, 0, 0.2132], ["Te", "4i", 0.2193, 0, 0.7376], ["Te", "4i", 0.4558, 0, 0.2785]], "relaxed_in": "r²SCAN", "starting_structure": "a calculated one from the Materials Project"}, "values": {"electron_phonon_coupling_lambda": 0.11, "lambda_by_the_element_that_moves": {"Ir": 0.04, "Te": 0.07}, "three_lowest_branches_share_of_lambda_percent": 20, "most_strongly_coupled_share_of_the_zone_that_gives_half_of_lambda_percent": 36, "superconducting_temperature_K": 0.0, "superconducting_temperature_at_other_mu_star_K": {"0.10": 0, "0.16": 0}, "superconducting_temperature_anisotropic_K": 0.0, "sommerfeld_coefficient_with_phonon_enhancement_mJ_per_K2_per_mol_of_formula_units": 1.3, "states_of_both_spins_at_fermi_level_per_eV_per_atom": 0.17, "plasma_energy_eV": 2.1, "root_mean_square_fermi_speed_1e6_m_per_s": 0.49, "coupling_weighted_logarithmic_mean_phonon_energy_meV": 13, "coupling_weighted_root_mean_square_phonon_energy_meV": 16, "lambda_times_mean_square_phonon_energy_meV2": 28, "phonon_energy_below_which_half_of_lambda_lies_meV": 14, "highest_phonon_energy_meV": 26}, "measured": ["The measured Sommerfeld coefficient is 1.8 mJ/K² per mole of formula units, at low temperatures, from the heat capacity, on a polycrystal (Li et al., arXiv:1505.06124, 2015).", "A measured coefficient includes the enhancement of the electrons' mass by phonons and by spin fluctuations.", "Measured: Sommerfeld coefficient 0.6 mJ/(K² mol of atoms) (at low temperatures, from the heat capacity, on a polycrystal).", "Measured on IrTe2 (P-3m1): plasma energy 4.84 eV (single crystal, in the basal plane, 300 K, reflectance)."], "ground_state": {"method": "r²SCAN", "program": "dft", "energy_above_hull_meV_per_atom": 0, "magnetic_order": "none"}, "notes_on_the_results": {"notes": ["With an eighth of the points on the mesh for the Fermi surface, λ comes out within 1%. The full mesh's density of states is within 3% of the converged one. The phonons' own mesh wasn't refined. The phonons were calculated directly at none of the wavevectors that would double the primitive cell, so an instability there could be missed."]}, "run_times": {"this_property": ["r²SCAN single point (9 atoms, 48 k-points): 10 s on 4 vCPUs (Intel Xeon).", "r²SCAN single point (9 atoms, 400 k-points): 11 s on 16 vCPUs (Intel Xeon).", "r²SCAN relaxation (9 atoms, 200 k-points, 4 steps): 13 s on 16 vCPUs (Intel Xeon).", "r²SCAN DFPT electron–phonon coupling with its ground state, Boltzmann resistivity and Eliashberg equations (9 atoms, 243 k-points, 9-point q-mesh, 4,608-point fine k- and q-mesh): 49 min on 60 vCPUs (Intel Xeon).", "Together these used 49 vCPU-hours."]}}